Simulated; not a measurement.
{"subject": "InGaZnO₄ with Pb on 11.1% of the In sites (1.4×10²¹ cm⁻³)", "series": ["Dopants on 11.1% of the In sites of InGaZnO₄ (1.4×10²¹ cm⁻³)", "Pb on In in InGaZnO₄"], "host": {"name": "InGaZnO₄", "space_group": "R3m", "conventional_vectors_ang": {"a": [-1.655, 2.867, 0.0], "b": [3.311, 0.0, 0.0], "c": [0.0, 0.0, -25.765]}, "about": "Its lattice was relaxed beforehand in our DFT code, with r²SCAN. It's a crystal with its Ga and Zn in separate layers. Real IGZO has those mixed, and in transistors is mostly amorphous.", "conduction_edge_at": "Γ", "valence_edge_at": "0.33 of the way from Γ to Z"}, "cell": {"about": "One neutral dopant in a periodic cell with the undoped lattice, so the dopants form an ordered array, all of them substitutional, with no pairs, clusters or compensating defects. It doesn't show whether so much can be dissolved, or how much of it would be active in a real sample. In particular, one neutral dopant can't form a negative DX centre by taking another's electron.", "formula": "Zn9In8Ga9O36Pb", "nearest_dopants_apart_ang": 9.9, "vectors_ang": [[-4.966, 8.601, 0.0], [9.932, 0.0, 0.0], [4.966, -0.956, -8.588]]}, "structure": {"method": "r²SCAN in VASP 6.6.1 (our patched build), on a k-mesh of 3×3×3, through Γ, with our own optimiser. PBEsol first relaxed 6 starts with no symmetry in a cell of 63 atoms: the dopant on its site, with its neighbours moved out or in, with a bond broken in either of two ways, and shaken. r²SCAN then relaxed the lowest few there, each with the symmetry that it nearly had, and the best once more with no symmetry and a bond stretched. A form with less symmetry is taken only if it's lower by about 0.03 eV. In r²SCAN, a dopant whose valence differs from the replaced atom's began with a moment, and unless one is given lost it, or was lower without it. A hybrid's own relaxation, which wasn't run, might trap a carrier that this leaves free.", "site": "In site, beside 6 O", "point_group": "m", "dopant's_move_ang": 0.09, "bonds_ang": ["O 2.301", "O 2.303", "O 2.303", "O 2.317", "O 2.325", "O 2.325"], "moment_bohr_magnetons": 0.93, "the_replaced_atom's_bonds_ang": ["O 2.185", "O 2.185", "O 2.185", "O 2.191", "O 2.191", "O 2.191"], "atoms_near_the_dopant_ang": ["Pb 0.000 0.000 0.000", "O 0.000 -2.060 1.025", "O 1.785 1.027 1.031", "O -1.785 1.027 1.031", "O 0.000 2.002 -1.166", "O 1.740 -1.002 -1.173", "O -1.740 -1.002 -1.173", "O 0.000 0.002 -3.064", "In -1.669 2.888 -0.085", "In 1.669 2.888 -0.085", "In 3.337 -0.002 -0.087", "In -3.338 -0.002 -0.087", "In 1.669 -2.892 -0.088", "In -1.669 -2.892 -0.088", "O 0.000 -0.004 3.479", "Zn 0.000 -1.936 2.987", "Zn 1.675 0.968 2.993", "Zn -1.675 0.968 2.993", "Ga 1.656 -0.964 -3.116", "Ga -1.656 -0.964 -3.116", "Ga 0.000 1.916 -3.118", "O 0.000 3.826 0.978", "O 3.314 -1.913 0.979", "O -3.314 -1.913 0.979", "O 3.310 1.906 -1.169", "O -3.310 1.906 -1.169", "O 0.000 -3.825 -1.166"], "notes": ["This cell's shape keeps only a mirror of the crystal's symmetry."]}, "lattice_strain": {"method": "r²SCAN in VASP 6.6.1 (our patched build): the doped cell's stress, less the undoped cell's and corrected for the plane waves' cutoff and the forces left on its atoms, over the host's stiffness. This is the strain that would free the cell, to first order, averaged over the dopant's orientations. It includes the free carriers' own effect. The bands below are at the undoped lattice, and the gap's further change is the undoped host's under this strain, in r²SCAN.", "known_error": "Against measured lattices, for 17 dopants in Si, Ge, diamond, GaAs, GaSb and two oxides, the median error in the strain over the dopants' density was 0.25 Å³, or 9%, with every sign right, which passed our check. In those oxides, Nb's in SrTiO₃ was 1% too large, and Sn's in In₂O₃ 37% too small. It has no layered host.", "mean_linear_strain_percent": 0.334, "by_axis_percent": {"across c": 0.435, "along c": 0.132}, "linear_strain_over_the_dopants'_density_ang3": 2.45, "gap's_further_change_eV": -0.034}, "bands": {"method": "Each method is a self-consistent run in VASP 6.6.1 (our patched build) on the structure above, with a Gaussian smearing of 0.08 eV and no spin–orbit coupling. Our own script unfolds its orbitals by projecting them on the host's Bloch states. A doped cell's band edge is where most of the weight of the host's edge state has gone, so the dopant's own states may lie in the gap beyond it. Where the dopant splits degenerate states, an edge or valley is the mean of those that fold onto one k-point of the cell. Changes are from the same cell with no dopant, and an edge's own shift is against the mean potential at the cores of the host's atoms beyond the dopant's neighbours. A share on an atom is that of the weight within all the atoms' spheres. Carriers count as free where over half of their orbital (or 35%, if that gives a whole number of them) lies on the host's few states nearest the edge, or nearly all on its nearest dozen, and the edge itself holds some. Two filled orbitals that share one such state evenly count as one. The plane waves reach 430 eV, with the PAW files Ga_d_GW, In_d_GW, O_GW, Pb_d_GW and Zn_GW. HSE06 takes Pb_d for the dopant. Levels are from the doped cell's valence edge, and their ranges are over the k-points that were run. The dopant's own are the states with over a quarter of their weight on it, within the energies that were looked at. For these levels, an edge that isn't well defined is taken as the undoped cell's, aligned by the potential at the cores, or, in a cell with no free carriers or partly filled band, as its lowest empty level, if that is higher.", "known_error": "Which of a dopant's carriers are bound, and its own levels, weren't checked against measurements, and one dopant in a cell can't be a mixture of charge states. Mo on 6.25% of In₂O₃'s In sites has no free electrons here in HSE06, though measured Mo-doped films have 2 to 5×10²⁰ cm⁻³. In our tests on F in ZnO and Al in Si, a cutoff of 620 eV with finer grids moved the meta-GGAs' change of gap, Fermi level and mass by at most 1%. For Al in 54 atoms of Si, a finer k-mesh moved HSE06's by 3%, 1% and under 1%. The array's shape matters. For 147 dopants in two shapes of cell, scaled to one concentration, r²SCAN's change of gap differed by a median of 0.012 eV (28% of it), and for one in ten by over 0.04 eV, or more than its own size. ", "HSE06, a screened hybrid": {"k_mesh": "2×2×2, shifted off Γ", "spin": "It was started with a moment, and the array's moments are all parallel. An edge's level is the two spins' mean.", "outcome": "It gives no free carriers.", "moment_bohr_magnetons": {"cell": 1.0, "in_the_dopant's_sphere": 0.28, "in_its_neighbours'": 0.6}, "undoped_gap_eV": 2.995, "conduction_edge": {"note": "It isn't well defined, since the dopant spreads its weight over levels that lie well apart.", "split_in_the_majority_spin_between": [{"shift_eV": -1.357, "weight_percent": 42}, {"shift_eV": 0.644, "weight_percent": 57}]}, "valence_edge": {"shift_eV": 0.002, "weight_kept_percent": 99, "on_the_dopant_percent": 0.1, "minority_spin_over_majority_eV": 0.014}, "gap_between_the_cell's_filled_and_empty_bands_at_the_k_points_run_eV": 0.465, "impurity_bands_in_the_gap": [{"spin": "majority", "range_at_its_few_k_points_eV": [1.64, 2.04], "on_the_dopant_percent": 33, "on_its_neighbours_percent": 54, "can_hold_electrons": 1}], "dopant's_own_levels": [{"shell": "s", "spin": "majority", "range_at_its_few_k_points_eV": [1.91, 2.04], "on_the_dopant_percent": 33}, {"shell": "s", "spin": "minority", "range_at_its_few_k_points_eV": [3.01, 3.29], "on_the_dopant_percent": 30}], "energies_looked_at_eV": [-1.1, 6.5], "notes": ["Its k-mesh is too coarse to give a wide band's mean level or filling, and may part one such band into several entries."]}, "r²SCAN, a meta-GGA": {"k_mesh": "3×3×3, through Γ", "spin": "It was started with a moment, and the array's moments are all parallel. An edge's level is the two spins' mean.", "outcome": "The dopant mixes so strongly with the host's conduction band that its electrons are neither clearly free nor clearly bound, so they are given no number, Fermi level or mass.", "moment_bohr_magnetons": {"cell": 0.93, "in_the_dopant's_sphere": 0.27, "in_its_neighbours'": 0.56}, "undoped_gap_eV": 1.749, "conduction_edge": {"note": "It isn't well defined, since the dopant spreads its weight over levels that lie well apart.", "split_in_the_majority_spin_between": [{"shift_eV": -0.754, "weight_percent": 59}, {"shift_eV": 0.77, "weight_percent": 40}]}, "valence_edge": {"shift_eV": 0.006, "weight_kept_percent": 99, "on_the_dopant_percent": 0.0, "minority_spin_over_majority_eV": 0.007}, "gap_between_the_cell's_filled_and_empty_bands_at_the_k_points_run_eV": -0.255, "impurity_bands_in_the_gap": [{"spin": "majority", "mean_eV": 1.44, "range_eV": [0.99, 1.53], "filled_percent": 96, "on_the_dopant_percent": 33, "on_its_neighbours_percent": 50, "can_hold_electrons": 1}], "dopant's_own_levels": [{"shell": "s", "lies": "in the gap", "spin": "majority", "mean_eV": 1.46, "range_eV": [1.35, 1.53], "filled_percent": 96, "on_the_dopant_percent": 34}, {"shell": "s", "lies": "in the conduction band", "spin": "minority", "mean_eV": 1.93, "range_eV": [1.76, 2.04], "filled_percent": 0, "on_the_dopant_percent": 32}], "energies_looked_at_eV": [-1.2, 5.2], "notes": ["The cell's own gap is negative, as its filled and empty bands overlap."]}, "TASK, a meta-GGA made for band gaps": {"k_mesh": "3×3×3, through Γ", "spin": "It was started with a moment, and the array's moments are all parallel. An edge's level is the two spins' mean.", "outcome": "It gives no free carriers.", "moment_bohr_magnetons": {"cell": 1.0, "in_the_dopant's_sphere": 0.33, "in_its_neighbours'": 0.64}, "undoped_gap_eV": 2.671, "conduction_edge": {"note": "It isn't well defined, since the dopant spreads its weight over levels that lie well apart.", "split_in_the_minority_spin_between": [{"shift_eV": -0.871, "weight_percent": 52}, {"shift_eV": 0.686, "weight_percent": 47}]}, "valence_edge": {"shift_eV": 0.008, "weight_kept_percent": 99, "on_the_dopant_percent": 0.0, "minority_spin_over_majority_eV": 0.007}, "gap_between_the_cell's_filled_and_empty_bands_at_the_k_points_run_eV": 0.223, "conduction_band_at_the_level_that_one_electron_for_each_dopant_would_reach": {"slope_over_the_undoped_band's": 0.98, "with_only_the_seven_nearest_put_down_to_the_array": 0.95, "with_the_array's_own_slowing": 0.81, "weight_kept_percent": 81, "on_the_dopant_percent": 3.1, "mostly_in_its_shell": "s", "on_the_replaced_atom_when_undoped_percent": 2.8}, "impurity_bands_in_the_gap": [{"spin": "majority", "mean_eV": 1.51, "range_eV": [1.26, 1.57], "filled_percent": 100, "on_the_dopant_percent": 36, "on_its_neighbours_percent": 53, "can_hold_electrons": 1}, {"spin": "minority", "mean_eV": 2.15, "range_eV": [1.79, 2.23], "filled_percent": 0, "on_the_dopant_percent": 36, "on_its_neighbours_percent": 50, "can_hold_electrons": 1}], "dopant's_own_levels": [{"shell": "s", "lies": "in the gap", "spin": "majority", "mean_eV": 1.51, "range_eV": [1.26, 1.57], "filled_percent": 100, "on_the_dopant_percent": 36}, {"shell": "s", "lies": "in the gap", "spin": "minority", "mean_eV": 2.16, "range_eV": [2.06, 2.23], "filled_percent": 0, "on_the_dopant_percent": 37}], "energies_looked_at_eV": [-1.2, 6.2]}, "LAK, a meta-GGA made for gaps and bonding": {"k_mesh": "3×3×3, through Γ", "spin": "It was started with a moment, and the array's moments are all parallel. An edge's level is the two spins' mean.", "outcome": "The dopant mixes so strongly with the host's conduction band that its electrons are neither clearly free nor clearly bound, so they are given no number, Fermi level or mass.", "moment_bohr_magnetons": {"cell": 0.94, "in_the_dopant's_sphere": 0.31, "in_its_neighbours'": 0.59}, "undoped_gap_eV": 1.981, "conduction_edge": {"note": "It isn't well defined, since the dopant spreads its weight over levels that lie well apart.", "split_in_the_majority_spin_between": [{"shift_eV": -0.955, "weight_percent": 50}, {"shift_eV": 0.674, "weight_percent": 49}]}, "valence_edge": {"shift_eV": 0.007, "weight_kept_percent": 99, "on_the_dopant_percent": 0.0, "minority_spin_over_majority_eV": 0.007}, "gap_between_the_cell's_filled_and_empty_bands_at_the_k_points_run_eV": 0.011, "impurity_bands_in_the_gap": [{"spin": "majority", "mean_eV": 1.39, "range_eV": [1.02, 1.47], "filled_percent": 97, "on_the_dopant_percent": 34, "on_its_neighbours_percent": 51, "can_hold_electrons": 1}], "dopant's_own_levels": [{"shell": "s", "lies": "in the gap", "spin": "majority", "mean_eV": 1.41, "range_eV": [1.31, 1.47], "filled_percent": 97, "on_the_dopant_percent": 34}, {"shell": "s", "lies": "in the conduction band", "spin": "minority", "mean_eV": 2.1, "range_eV": [1.93, 2.2], "filled_percent": 0, "on_the_dopant_percent": 34}], "energies_looked_at_eV": [-1.2, 5.5]}, "agreement": "The methods that give one agree on the number of free carriers."}, "run_times": ["PBEsol relaxation of a doped cell in VASP, 6 runs (63 atoms): 227 to 464 s each on 8 vCPUs (AMD EPYC, Intel Xeon).", "r²SCAN relaxation of a doped cell in VASP, 2 runs (63 atoms): 3,783 to 5,437 s each on 32 vCPUs (AMD EPYC, Intel Xeon).", "r²SCAN bands of the doped cell in VASP (63 atoms): 2,238 s on 32 vCPUs (AMD EPYC).", "r²SCAN bands of the undoped cell in VASP (63 atoms): 794 s on 32 vCPUs (AMD EPYC).", "TASK bands of the doped cell in VASP (63 atoms): 2,324 s on 32 vCPUs (AMD EPYC).", "TASK bands of the undoped cell in VASP (63 atoms): 1,059 s on 32 vCPUs (AMD EPYC).", "LAK bands of the doped cell in VASP (63 atoms): 1,454 s on 32 vCPUs (AMD EPYC).", "LAK bands of the undoped cell in VASP (63 atoms): 660 s on 32 vCPUs (AMD EPYC).", "HSE06 bands of the doped cell in VASP (63 atoms): 16,240 s on 32 vCPUs (AMD EPYC).", "HSE06 bands of the undoped cell in VASP (63 atoms): 5,249 s on 32 vCPUs (AMD EPYC).", "r²SCAN stress of the doped cell in VASP (63 atoms): 1,735 s on 32 vCPUs (Intel Xeon).", "r²SCAN stress of the undoped cell in VASP (63 atoms): 613 s on 32 vCPUs (AMD EPYC)."]}